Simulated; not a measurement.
{"formula": "SrCuPuO5", "space_group": "C2/c", "property": "orbital make-up of the electronic states", "method": {"name": "r²SCAN+U (U = 1 eV on Pu), with Löwdin's projections of the states", "program": "dft", "known_error": "We haven't tested it with a U on an f shell, and without a U another choice of orbitals often changes a share by 10 to 60% of itself, and typically moves a centre by 0.1 eV, or by 0.3 for an early metal's d and 0.7 for a metal's p."}, "notes": ["The DFT code projects the states on free atoms' orbitals, made orthogonal by Löwdin's method, and our own script averages over energy, so counts and shares are approximate.", "A shell's centre is the mean energy of the middle 80% of its filled states, over all its element's atoms, and its marks are the means around their 10% and 90% points. Its count includes its share of the bonds, so a formally empty shell has one too.", "What a shell has below the lowest energy that is counted, as in the 2s bands of N, O and F, is left out, so its count can be short.", "Energies are from the valence-band top, and states are counted down to −12 eV. A shell may have gaps between its marks, so its centre is a mean and needn't be a level. Weight in a distant band can pull a mark far out, and the centre too.", "The U lowers the filled states of the shell that it acts on and raises the empty ones, so these figures depend on its size.", "In reality the 5f states of Pu are much changed by spin–orbit coupling and by correlation, which are left out, so their figures are only a rough guide.", "The shares of the highest filled and the lowest empty state are means over any states that are degenerate with them. Those within 0.3 eV can differ, since a flatter band nearby can outweigh that state.", "The rest of the states lies in shells that aren't named, such as most elements' outer s, or in no orbital, as between the atoms. Most metals' empty p shells aren't projected on, so their neighbours' counts and shares take in part of that weight.", "The empty d shell of Sr is projected on for the shares, and not for the counts.", "The d shells of Sr and Pu are wide enough to take in part of the neighbours' states, so their weight in the filled states can be too high.", "The remaining notes are on the crystal's structure and ground state.", "With spin–orbit coupling a gap in r²SCAN+U is usually too narrow, so it needn't be nearer the real one than the gap without.", "r²SCAN+U can choose the wrong magnetic order, or give one to a crystal that really has none."], "caution": "The crystal's structure or ground state is in some doubt; see the notes after the results.", "structure": {"cell": {"a": 7.296, "b": 9.109, "c": 8.008, "beta": 115.78}, "sites": [["Sr", "4e", 0, 0.0792, 0.25], ["Cu", "4e", 0, 0.474, 0.25], ["Pu", "4c", 0.25, 0.25, 0], ["O", "4e", 0, 0.8094, 0.25], ["O", "8f", 0.0686, 0.3121, 0.1048], ["O", "8f", 0.236, 0.0314, 0.0886]], "relaxed_in": "r²SCAN+U (U = 1 eV on Pu)", "starting_structure": "a calculated one from the Alexandria database"}, "values": {"filled_shells": {"Cu 3d": {"electrons_per_atom": 9.2, "centre_eV": -2.15, "lower_mark_eV": -4.3, "upper_mark_eV": -0.7}, "Pu 6d": {"electrons_per_atom": 1.6, "centre_eV": -4.03, "lower_mark_eV": -5.0, "upper_mark_eV": -2.2}, "Pu 5f": {"electrons_per_atom": 4.7, "centre_eV": -2.16, "lower_mark_eV": -3.9, "upper_mark_eV": -0.6}, "O 2p": {"electrons_per_atom": 4.7, "centre_eV": -2.96, "lower_mark_eV": -4.7, "upper_mark_eV": -1.0}}, "shares_within_0.3_eV_of_the_valence_band_top_percent": {"O 2p": 39, "Pu 5f": 32, "Cu 3d": 24, "Sr 4d": 1, "Pu 6d": 1, "the rest": 4}, "shares_within_0.3_eV_of_the_conduction_band_bottom_percent": {"Cu 3d": 43, "O 2p": 28, "Pu 5f": 20, "Sr 4d": 1, "Pu 6d": 1, "the rest": 7}, "shares_of_the_highest_filled_state_percent": {"Pu 5f": 45, "O 2p": 41, "Cu 3d": 9, "Sr 4d": 1, "the rest": 3}, "shares_of_the_lowest_empty_state_percent": {"Cu 3d": 43, "O 2p": 25, "Pu 5f": 22, "Sr 4d": 2, "Pu 6d": 1, "the rest": 6}}, "ground_state": {"method": "r²SCAN+U", "program": "dft", "energy_above_hull_meV_per_atom": 170, "magnetic_order": "antiferromagnetic"}, "notes_on_the_results": {"notes": ["The remaining notes are on the crystal's structure and ground state.", "The ground state's moments on plutonium are the spins alone, without the orbital moments that spin–orbit coupling brings. The real moments on plutonium, and their order, may be quite different, or they may vanish.", "The electrons with a U may settle in several states, and this is the lowest that a search found in this cell.", "The ground state's band edges weren't searched for again with spin–orbit coupling, so its gap with that may be too wide.", "The crystal has moments on Cu, which has no U, and in our tests on such compounds the gap in r²SCAN+U was typically a third of HSE06's."]}, "run_times": {"this_property": ["r²SCAN+U single point with density of states, 2 runs (32 atoms, 80 k-points, 432-point k-mesh for the density of states, spin-polarised): 8.0 to 12 min each on 16 vCPUs (Intel Xeon).", "Of these, the runs added for the analysis of the shells (methods run: r²SCAN+U) used 2.1 vCPU-hours.", "Of these, the runs added for the analysis of the band edges (methods run: r²SCAN+U) used 3.1 vCPU-hours.", "A calculation may also rest on runs that weren't added for it."]}}